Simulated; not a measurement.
{"formula": "LaAg", "space_group": "Pm-3m", "property": "relaxed structure and ground state", "method": {"name": "B3LYP", "program": "dft", "in_general": "The crystal is relaxed with density functional theory in a plane-wave PAW code, using B3LYP, a hybrid functional that was fitted to molecules, with a fifth of exact exchange, with spin. DFT starts from a learned potential's guess (PET-MAD or PET-OMat) where that lies near the starting structure, and from the starting structure too where the guess goes far. A few collinear magnetic orders are tried wherever a moment survives, and the relaxation keeps the starting symmetry unless such an order lowers it. All this is at 0 K, for perfectly ordered crystals, without zero-point energy, spin–orbit coupling, a Hubbard U or long-range dispersion forces. Here r²SCAN relaxes each crystal first and searches its magnetic orders. B3LYP then relaxes it again on a coarser k-mesh, and its energy is corrected to the usual mesh by the change that r²SCAN shows between the two. In HSE06, where we tested it, that leaves an error of about 2 meV per atom in an insulator, and up to 20 in a metal. Where both functionals give a crystal no moments and a gap of over 0.15 eV, and r²SCAN shows that the coarser mesh displaces its structure, that is corrected in the same way."}, "notes": ["B3LYP began from r²SCAN's result, and ran on a coarser k-mesh. Its energy is corrected to the usual mesh by the change that r²SCAN shows between the two, which in a metal leaves it uncertain by 5 to 20 meV per atom."], "values": {"volume_Å3_per_atom": 29.6, "density_g_per_cm3": 6.92, "formation_energy_eV_per_atom": -0.365, "band_gap_eV": 0.0, "magnetic_order": "none"}, "structure": {"cell": {"a": 3.897}, "sites": [["La", "1a", 0, 0, 0], ["Ag", "1b", 0.5, 0.5, 0.5]], "relaxed_in": "B3LYP", "starting_structure": "a calculated one from the Materials Project", "before_relaxation": {"space_group": "Pm-3m", "cell": {"a": 3.811}, "sites": [["La", "1a", 0, 0, 0], ["Ag", "1b", 0.5, 0.5, 0.5]]}}, "notes_on_the_results": {"notes": ["Relaxed LaAg: space group Pm-3m, 2 atoms in the primitive cell, 29.60 Å³ per atom, 6.92 g/cm³", "Neighbours: La has 8 Ag at 3.38 Å and 6 La at 3.90 Å. Ag has 8 La at 3.38 Å [cube]. The shortest Ag–Ag distance is 3.90 Å.", "Formation energy: −0.365 eV per atom, from double hcp La (space group P6_3/mmc) and fcc Ag (space group Fm-3m).", "Magnetism: no moments. No lower state with moments came from a search in r²SCAN.", "r²SCAN had relaxed the crystal to 27.79 Å³ per atom.", "Band gap (B3LYP): none, so it is a metal."]}, "run_times": {"this_calculation": ["The learned potential PET-MAD, first guess at the structure, which DFT may not use (2 atoms): 10 s on 4 vCPUs (AMD EPYC).", "r²SCAN single point, 11 runs: from 1 s (2 atoms, 11×11×11 k-mesh, light settings) to 12 s (4 atoms, 512 k-points, spin-polarised, light settings) on 4 vCPUs, summing to 59 s.", "r²SCAN relaxation, 2 runs (2 atoms, 4 steps): 11 s (13×13×13 k-mesh) and 17 s (4,000 k-points) on 4 vCPUs (Intel Xeon 6975P-C).", "B3LYP relaxation (2 atoms, 864 k-points, 4 steps): 2.1 min on 16 vCPUs (Intel Xeon).", "Together these used 41 vCPU-minutes."]}}